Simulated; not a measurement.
{"title": "On bare α-MoO₃(010), NbF₅ hands one F to one Mo atom, while the rest of it bonds to an O atom", "sort": "barrier of a ligand's transfer to an oxide", "process": "A model of a step in thermal atomic layer etching. Materials and reagents are varied systematically, so this pair needn't be a known or workable etch.", "equation": "O* + NbF₅ → O–NbF₄* + F*", "notation": "A star marks what is bound to the surface. Each gas is the one written molecule, though some would condense or form dimers, as those of Al and Ga do strongly.", "surface": "bare α-MoO₃(010). The reacting atom is one of the top Mo atoms, chosen for its low coordination. It starts with 6 O as neighbours. Only paths that hand the ligand to that atom were searched.", "series": [{"series": "On oxides, NbF₅ hands one F to a metal atom, while the rest of it bonds to an O atom", "what_changes": "the surface", "here": "bare α-MoO₃(010)"}, {"series": "On bare α-MoO₃(010), a reagent hands one F to one Mo atom, while the rest of it bonds to an O atom", "what_changes": "the reagent", "here": "NbF₅"}, {"series": "On bare α-MoO₃(010), MF₅ hands one F to one Mo atom, while the rest of it bonds to an O atom", "what_changes": "the central atom M", "here": "Nb"}], "method": {"slab": "The slab was cut from the bulk crystal, with one double layer of octahedra, of which the lower Mo and two in three of their O are held. For this record DFT relaxed all but the 27 held atoms of the slab's 72 (Mo₁₈O₅₄), in a periodic cell of 11.04 by 11.71 Å at 90° (1.29 nm²) that is 22.5 Å high.", "dft": "Plane-wave PAW DFT, with a cutoff of 570 eV (around which the plane waves fade out), the Γ point alone, Gaussian smearing of 0.02 eV and a dipole correction. Each gas is one molecule in a box, at the same cutoff. Structures were converged on r²SCAN+rVV10's own forces, to 0.03 eV/Å unless a doubt says otherwise, by our optimiser, in which a learned potential only chooses the next point. Each energy is then a single point with a search for lower electronic states, magnetic ones included. The values in HSE06-D3(BJ), rev-vdW-DF2, RPBE and ωB97M-V are such single points on r²SCAN+rVV10's structures, and not those methods' own minima or saddles. RPBE has no dispersion term, so can put a state that dispersion binds, as it does a large adsorbed molecule, far too high.", "search": "Paths were searched with the potential PET-MAD (PET-MAD-S 1.6, learned from r²SCAN without spin), with D3(BJ) added. From 40 choices of reacting atoms it relaxed 275 poses with the bonds half made, tried to climb from 39 of them to saddles, and drove the bonds from 52 other starts, and found 32 paths, repeats included. The choices were of these sorts: Nb goes to a terminal O of the same Mo atom; Nb goes to a bridging O of the same Mo atom; Nb goes to a terminal O that isn't bonded to that Mo atom; Nb goes to a bridging O that isn't bonded to that Mo atom. 2 of the lowest paths were then tried in DFT. The record gives one that runs downhill from the gas if there is one, and otherwise the lowest, preferring those without side reactions. Each saddle has a negative curvature in DFT, and was followed down on both sides. A lower path, or another reaction altogether, may exist. Any barrier between the gas and the path's start wasn't searched for in DFT.", "zero_point_terms": "They are harmonic, from the vibrations of 13 atoms at and around the reacting bonds, with all the others held.", "warnings": "The optimiser's points go through the program's interface for dynamics, which can warn of a trajectory's energy whenever the search jumps to an unrelated structure. A real change of electronic state at a given structure shows against its single point, and is then listed as a doubt."}, "known_errors": ["This sort of step hasn't been checked against measurements on surfaces.", "A search with twice the effort and another seed led DFT to a highest saddle or a product over 0.1 eV lower in 8 of 28 repeated cases (by up to 1.19 eV), and to another sort of outcome in 3. On bare oxides alone, it found a lower one in 4 of 7. A finer k-mesh changed 14 cases' energies by 0.003 eV on average (0.4% of their mean size), and by at most 0.01.", "Molecules and crystals passed our check of the changes between like cases, against measured or tabulated enthalpies, which include the vibrations that these energies lack. r²SCAN+rVV10's mean errors, with their shares of the enthalpies' mean size, were 0.17 eV (5%) for 19 sublimations of halides, 0.10 eV (9%) for 13 gaseous dimers and adducts, 0.31 eV (33%) for 9 gas reactions that each exchange two to four F for Cl (half of it from InF₃ alone) and 0.33 eV (35%) for 4 reactions that form gaseous acetylacetonates. In the first two groups its values mostly lie above the enthalpies. On r²SCAN+rVV10's structures the four shares were 4, 8, 50 and 52% in HSE06-D3(BJ); 11, 10, 39 and 46% in rev-vdW-DF2; 43, 42, 41 and 53% in RPBE; 4, 5, 35 and 24% in ωB97M-V.", "Energies are electronic ones, extrapolated to no smearing, with no zero-point, thermal or entropy terms and no spin–orbit coupling. They hold for this slab and coverage, and the slab's size wasn't varied for this case.", "Products in which the halogen has also taken the site of one of the surface's O weren't sought, so the series leave out the few that turned up. "], "doubts": ["The face's indices are those of the setting Pbnm. The slab is one sheet, which is too thin for a step that removes Mo.", "Some of these results are doubtful; see the notes after them."], "reacting_bonds": {"site_and_mechanism": "Nb goes to a terminal O of the same Mo atom", "bonds_to_form": ["F76–Mo55", "Nb73–O64"], "bonds_to_break": ["Nb73–F76"], "bonds_free_to_break_or_stay": ["O64–Mo55"]}, "outcome": "One saddle was found on the path.", "values": [{"quantity": "barrier", "definition": "The energy of the saddle less that of the path's start.", "eV": {"r²SCAN+rVV10": 0.94, "HSE06-D3(BJ)": 1.19, "rev-vdW-DF2": 1.04, "RPBE": 1.45, "ωB97M-V": 1.19}, "agreement": "The slab's 4 methods with dispersion span 0.25 eV, or 27% of r²SCAN+rVV10's value.", "zero_point_term_to_add_eV": {"r²SCAN+rVV10": 0.01}}, {"quantity": "saddle's energy from the gas", "definition": "The energy of the saddle less that of the reactants apart. It's negative where the saddle lies below the gas's level.", "eV": {"r²SCAN+rVV10": 0.22, "HSE06-D3(BJ)": 0.58, "rev-vdW-DF2": 0.55, "RPBE": 1.71, "ωB97M-V": 0.52}, "agreement": "The slab's 4 methods with dispersion agree on the sign, and span 0.36 eV, or 164% of r²SCAN+rVV10's value. RPBE, without dispersion, has the same sign as r²SCAN+rVV10.", "zero_point_term_to_add_eV": {"r²SCAN+rVV10": 0.03}}, {"quantity": "reverse barrier", "definition": "The energy of the saddle less that of the path's end.", "eV": {"r²SCAN+rVV10": 0.32, "HSE06-D3(BJ)": 0.34, "rev-vdW-DF2": 0.36, "RPBE": 0.42, "ωB97M-V": 0.29}, "agreement": "The slab's 4 methods with dispersion span 0.07 eV, or 22% of r²SCAN+rVV10's value.", "zero_point_term_to_add_eV": {"r²SCAN+rVV10": 0.01}}, {"quantity": "largest rise", "definition": "Each method's own largest rise from one state to a later one, between the reactants and the products, among the states that it calculated. In r²SCAN+rVV10 it's from the path's start to the saddle.", "eV": {"r²SCAN+rVV10": 0.94, "HSE06-D3(BJ)": 1.19, "rev-vdW-DF2": 1.04, "RPBE": 1.71, "ωB97M-V": 1.19}, "agreement": "The slab's 4 methods with dispersion span 0.25 eV, or 27% of r²SCAN+rVV10's value.", "zero_point_term_to_add_eV": {"r²SCAN+rVV10": 0.01}}, {"quantity": "adsorption energy", "definition": "The energy of the path's start less that of the reactants apart. It's negative where the gas binds. That state is a chemically bound adduct, with Nb73–O64 formed. Only places near the reacting sites were searched.", "eV": {"r²SCAN+rVV10": -0.72, "HSE06-D3(BJ)": -0.61, "rev-vdW-DF2": -0.49, "RPBE": 0.26, "ωB97M-V": -0.67}, "agreement": "The slab's 4 methods with dispersion agree on the sign, and span 0.23 eV, or 32% of r²SCAN+rVV10's value. RPBE, without dispersion, has the opposite sign to r²SCAN+rVV10.", "zero_point_term_to_add_eV": {"r²SCAN+rVV10": 0.03}}, {"quantity": "reaction energy", "definition": "The energy of the path's end less that of the reactants apart. It's negative where the step releases energy. The product is the minimum in which this path ends, and may not be the lowest.", "eV": {"r²SCAN+rVV10": -0.1, "HSE06-D3(BJ)": 0.24, "rev-vdW-DF2": 0.19, "RPBE": 1.29, "ωB97M-V": 0.23}, "agreement": "The slab's 4 methods with dispersion disagree on the sign, and span 0.34 eV. RPBE, without dispersion, has the opposite sign to r²SCAN+rVV10.", "zero_point_term_to_add_eV": {"r²SCAN+rVV10": 0.03}}, {"quantity": "reaction energy to the lowest product found", "definition": "The same equation's energy, to the lowest product of a separate search over sites and conformers, which a learned potential proposed and DFT relaxed. No path to that product was calculated. This case's series take this value. Its route or site: Nb goes to a terminal O that isn't bonded to that Mo atom. In it Mo55 is bonded to O64, O46, F78, O37 and O48; O70 is bonded to Mo61 and Nb73; Nb73 is bonded to F77, F76, F74, F75, O70 and O67; F78 is bonded to Mo55.", "eV": {"r²SCAN+rVV10": -0.19, "HSE06-D3(BJ)": -0.11, "rev-vdW-DF2": 0.06, "RPBE": 0.95, "ωB97M-V": 0.05}, "agreement": "The slab's 4 methods with dispersion disagree on the sign, and span 0.25 eV, or 132% of r²SCAN+rVV10's value. RPBE, without dispersion, has the opposite sign to r²SCAN+rVV10."}], "rate_constants": {"about": "log₁₀ of rates in s⁻¹ over one saddle at one site, by harmonic transition-state theory. Each takes its method's energies, and r²SCAN+rVV10's quantum vibrations of the atoms that the zero-point terms cover, with those under 50 cm⁻¹ raised to that. The spread is that of the methods with dispersion. It isn't the whole error, since tunnelling, other paths, anharmonic motion and the other atoms' entropy are left out. None is given where a barrier is too low for the theory, or from a molecule that the method binds by under 3kT. They haven't been checked against measurements, and aren't rates of growth or etching.", "tables": [{"of": "From the gas over the saddle. It's for a free site and an ideal gas at 1 Torr, and holds while adsorbed molecules mostly desorb again. None is given where they would mostly fill the site.", "rates": [{"celsius": 150, "log10_per_second": {"r²SCAN+rVV10": -3.6, "HSE06-D3(BJ)": -7.9, "rev-vdW-DF2": -7.5, "RPBE": -21.3, "ωB97M-V": -7.1}, "spread_in_decades": 4.3}, {"celsius": 250, "log10_per_second": {"r²SCAN+rVV10": -2.9, "HSE06-D3(BJ)": -6.4, "rev-vdW-DF2": -6.1, "RPBE": -17.2, "ωB97M-V": -5.8}, "spread_in_decades": 3.5}, {"celsius": 350, "log10_per_second": {"r²SCAN+rVV10": -2.5, "HSE06-D3(BJ)": -5.4, "rev-vdW-DF2": -5.1, "RPBE": -14.4, "ωB97M-V": -4.8}, "spread_in_decades": 2.9}]}, {"of": "From the path's start over the saddle. The molecule can desorb instead, so this doesn't rank gases by how readily they react.", "rates": [{"celsius": 150, "log10_per_second": {"r²SCAN+rVV10": 0.6, "HSE06-D3(BJ)": -2.4, "rev-vdW-DF2": -0.5, "RPBE": null, "ωB97M-V": -2.3}, "spread_in_decades": 3.0}, {"celsius": 250, "log10_per_second": {"r²SCAN+rVV10": 2.7, "HSE06-D3(BJ)": 0.3, "rev-vdW-DF2": 1.8, "RPBE": null, "ωB97M-V": 0.4}, "spread_in_decades": 2.4}, {"celsius": 350, "log10_per_second": {"r²SCAN+rVV10": 4.2, "HSE06-D3(BJ)": 2.1, "rev-vdW-DF2": 3.4, "RPBE": null, "ωB97M-V": 2.2}, "spread_in_decades": 2.1}]}, {"of": "Backwards from the path's end over the saddle.", "rates": [{"celsius": 150, "log10_per_second": {"r²SCAN+rVV10": 8.3, "HSE06-D3(BJ)": 8.1, "rev-vdW-DF2": 7.8, "RPBE": 7.1, "ωB97M-V": 8.7}, "spread_in_decades": 0.9}, {"celsius": 250, "log10_per_second": {"r²SCAN+rVV10": 9.0, "HSE06-D3(BJ)": 8.9, "rev-vdW-DF2": 8.7, "RPBE": 8.1, "ωB97M-V": 9.4}, "spread_in_decades": 0.7}, {"celsius": 350, "log10_per_second": {"r²SCAN+rVV10": 9.5, "HSE06-D3(BJ)": 9.4, "rev-vdW-DF2": 9.2, "RPBE": 8.7, "ωB97M-V": 9.8}, "spread_in_decades": 0.6}]}]}, "notes": ["The bond Nb73–O64 is already made at the path's start, so the reagent is chemically bound there, and any barrier to that bond's forming is unknown.", "HSE06-D3(BJ)'s values are less sure, since the program warned of the surface before the step, the path's start, the saddle and the path's end (dispersion reference change).", "D3's coefficients for Mo switch near these structures, by a step of about 0.15 eV for each such atom, so HSE06-D3(BJ)'s values, and any that build on them, are less sure."], "states": {"about": "All of these are r²SCAN+rVV10's, unless a key names another method. An atom's number is its place in the cell, and a bonded neighbour is any atom within about 1.3 times the sum of the covalent radii, which at a saddle can be a mere contact. Energies count from the surface before the step, with any arriving gas far away. An imaginary wavenumber is from DFT's curvature along a direction that the optimiser's model gave, so its size is a lower limit. A slab's gap and edges are those of the whole thin slab at its k-points, surface states and underside included, so they aren't the material's own. Where a molecule has no bound empty level, its LUMO is a state of its box. The dipole is the whole cell's, and is positive where its positive end is on top.", "in_order": [{"state": "the surface before the step", "is": "a minimum", "lengths_Å": {"O64–Mo55": 1.67}, "bonded_neighbours_Å": {"Mo55": "O64 1.67, O46 1.75, O37 1.93, O43 1.94, O48 2.18, O28 2.40", "O64": "Mo55 1.67"}, "bader_charges_e": {"Mo55": 2.8, "O64": -0.71}, "gap_eV": {"r²SCAN+rVV10": 2.68, "HSE06-D3(BJ)": 3.66}, "band_edges_from_the_vacuum_eV": {"r²SCAN+rVV10": {"highest_filled": -9.24, "lowest_empty": -6.57}, "HSE06-D3(BJ)": {"highest_filled": -9.99, "lowest_empty": -6.33}}, "dipole_e_Å": 0.03}, {"state": "the arriving gas", "is": "a molecule of NbF₅", "lengths_Å": {"Nb73–F76": 1.84}, "bonded_neighbours_Å": {"Nb73": "F77 1.84, F76 1.84, F78 1.84, F75 1.87, F74 1.87", "F76": "Nb73 1.84"}, "bader_charges_e": {"Nb73": 3.08, "F76": -0.6}, "homo_lumo_gap_eV": {"r²SCAN+rVV10": 6.54, "HSE06-D3(BJ)": 8.02}}, {"state": "the path's start", "is": "a minimum", "energy_eV": -0.72, "lengths_Å": {"F76–Mo55": 3.62, "Nb73–O64": 2.29, "Nb73–F76": 1.89, "O64–Mo55": 1.7}, "bonded_neighbours_Å": {"Mo55": "O64 1.70, O46 1.74, O43 1.91, O37 1.91, O48 2.19, O28 2.32", "O64": "Mo55 1.70, Nb73 2.29", "Nb73": "F75 1.83, F77 1.86, F78 1.86, F74 1.89, F76 1.89, O64 2.29", "F76": "Nb73 1.89"}, "bader_charges_e": {"Mo55": 2.85, "O64": -0.85, "Nb73": 3.1, "F76": -0.66, "sum over the atoms from the gas": -0.05}, "gap_eV": {"r²SCAN+rVV10": 2.67, "HSE06-D3(BJ)": 3.65}, "dipole_e_Å": -0.22}, {"state": "the saddle", "is": "a saddle", "energy_eV": 0.22, "lengths_Å": {"F76–Mo55": 1.93, "Nb73–O64": 1.97, "Nb73–F76": 2.71, "O64–Mo55": 1.85}, "angles_deg": {"Nb73–F76–Mo55": 92, "O64–Mo55–F76": 76, "F76–Nb73–O64": 57, "Mo55–O64–Nb73": 125}, "imaginary_wavenumber_per_cm": 63, "bonded_neighbours_Å": {"Mo55": "O46 1.71, O64 1.85, O37 1.93, O43 2.08, O48 2.14, O28 2.52, F76 1.93", "O64": "Mo55 1.85, Nb73 1.97", "Nb73": "F75 1.83, F77 1.84, F78 1.86, F74 1.89, O64 1.97", "F76": "Mo55 1.93"}, "bader_charges_e": {"Mo55": 2.89, "O64": -1.0, "Nb73": 3.05, "F76": -0.64, "sum over the atoms from the gas": -0.02}, "gap_eV": {"r²SCAN+rVV10": 2.64, "HSE06-D3(BJ)": 3.63}, "dipole_e_Å": 0.09}, {"state": "the path's end", "is": "a minimum", "energy_eV": -0.1, "lengths_Å": {"F76–Mo55": 1.87, "Nb73–O64": 2.07, "Nb73–F76": 3.63, "O64–Mo55": 1.78}, "bonded_neighbours_Å": {"Mo55": "O46 1.72, O64 1.78, O37 1.98, O48 2.11, O43 2.21, F76 1.87", "O64": "Mo55 1.78, Nb73 2.07", "Nb73": "F75 1.83, F77 1.84, F78 1.85, F74 1.89, O64 2.07, O67 2.17", "F76": "Mo55 1.87"}, "bader_charges_e": {"Mo55": 2.9, "O64": -0.97, "Nb73": 3.09, "F76": -0.59, "sum over the atoms from the gas": 0.06}, "gap_eV": {"r²SCAN+rVV10": 2.57, "HSE06-D3(BJ)": 3.56}, "dipole_e_Å": 0.11, "other_bonds_since_the_reactants": "O67–Nb73 formed"}]}, "structures": {"about": "Positions in Å of the reacting groups and the atoms that hold them, with the vacuum along +z. The minima and saddles are r²SCAN+rVV10's. The slab is periodic in its plane, so two bonded atoms may be printed a cell apart.", "the path's start": "O28 0.91 -0.01 8.22; O37 2.74 -0.01 10.05; O43 -0.91 -0.01 10.05; O46 0.91 2.02 10.23; O48 0.92 -1.88 10.42; Mo55 0.91 0.30 10.52; O64 0.91 0.27 12.22; O67 4.60 0.15 12.24; Nb73 0.88 -0.88 14.20; F74 2.21 -1.78 13.20; F75 0.86 -1.91 15.72; F76 -0.42 -1.77 13.16; F77 2.18 0.39 14.63; F78 -0.42 0.39 14.58", "the saddle": "O28 0.92 -0.01 8.19; O37 2.78 -0.04 9.95; O43 -0.92 0.00 10.01; O46 0.78 1.90 10.20; O48 0.93 -1.82 10.28; Mo55 1.02 0.28 10.69; O64 2.03 0.85 12.14; O67 4.59 0.15 12.20; Nb73 2.27 -0.18 13.80; F74 2.53 -1.66 12.66; F75 0.86 -0.73 14.81; F76 0.06 -0.38 12.24; F77 3.74 -0.73 14.75; F78 2.48 1.52 14.54", "the path's end": "O28 0.93 -0.02 8.09; O37 2.79 -0.03 10.00; O43 -0.94 0.01 9.98; O46 0.80 1.85 10.35; O48 0.95 -1.78 10.36; Mo55 1.05 0.25 10.91; O64 2.05 0.70 12.31; O67 4.57 0.06 12.18; Nb73 3.18 -0.15 13.82; F74 2.76 -1.73 12.88; F75 1.79 -0.23 15.02; F76 -0.10 -0.35 12.26; F77 4.53 -0.96 14.78; F78 3.71 1.59 14.18"}, "notes_on_the_results": {"doubts": ["The program warned of the lowest product in HSE06-D3(BJ) (dispersion reference change).", "The highest saddle lies 0.7 eV above the top of the potential's best path. Either the potential is that far off here, or DFT has lost a lower route."]}, "run_times": ["search for a molecule's low forms with the learned potential OrbMol-v2 (6 atoms): 16 s on 8 vCPUs (AMD EPYC).", "search for the step's paths with the learned potential PET-MAD and D3(BJ) (78 atoms): 6,423 s on 16 vCPUs (AMD EPYC).", "r²SCAN+rVV10 relaxation, with the learned potential PET-MAD choosing the steps, 10 runs (72 to 78 atoms): 46 to 801 s each on 16 vCPUs (AMD EPYC, Intel Xeon).", "r²SCAN+rVV10 single point, with a search for lower electronic states, 13 runs (72 to 78 atoms): 62 to 159 s each on 16 vCPUs (AMD EPYC, Intel Xeon).", "r²SCAN+rVV10 relaxation of a molecule in the DFT code, with the learned potential PET-MAD choosing the steps (6 atoms): 18 s on 8 vCPUs (AMD EPYC).", "r²SCAN+rVV10 single point of a molecule in the DFT code, with a search for lower electronic states (6 atoms): 21 s on 8 vCPUs (AMD EPYC).", "r²SCAN+rVV10 search for saddles and their ends in the DFT code, with the learned potential PET-MAD choosing the steps (78 atoms): 2,971 s on 16 vCPUs (AMD EPYC).", "search for the lowest product with the learned potential PET-MAD and D3(BJ) (78 atoms): 418 s on 16 vCPUs (AMD EPYC).", "rev-vdW-DF2 single point, with a search for lower electronic states, 2 runs (72 to 78 atoms): 43 to 50 s each on 16 vCPUs (AMD EPYC).", "RPBE single point, with a search for lower electronic states, 2 runs (72 to 78 atoms): 26 to 28 s each on 16 vCPUs (AMD EPYC).", "HSE06-D3(BJ) single point, with a search for lower electronic states (78 atoms): 313 s on 16 vCPUs (Intel Xeon).", "ωB97M-V single point, with a search for lower electronic states (78 atoms): 823 s on 16 vCPUs (AMD EPYC).", "rev-vdW-DF2 single point of a molecule in the DFT code, with a search for lower electronic states (6 atoms): 17 s on 8 vCPUs (AMD EPYC).", "RPBE single point of a molecule in the DFT code, with a search for lower electronic states (6 atoms): 10 s on 8 vCPUs (AMD EPYC).", "HSE06-D3(BJ) single point of a molecule in the DFT code, with a search for lower electronic states (6 atoms): 21 s on 8 vCPUs (AMD EPYC).", "ωB97M-V single point of a molecule in the DFT code, with a search for lower electronic states (6 atoms): 43 s on 8 vCPUs (AMD EPYC).", "HSE06-D3(BJ) single point, with a search for lower electronic states (72 atoms): 15 s on one H200.", "ωB97M-V single point, with a search for lower electronic states (72 atoms): 29 s on one H100.", "rev-vdW-DF2 single points on 3 structures in the DFT code, with a search for lower electronic states (78 atoms): 92 s on 16 vCPUs (AMD EPYC).", "RPBE single points on 3 structures in the DFT code, with a search for lower electronic states (78 atoms): 69 s on 16 vCPUs (AMD EPYC).", "HSE06-D3(BJ) single points on 3 structures in the DFT code, with a search for lower electronic states (78 atoms): 47 s on one H100.", "ωB97M-V single points on 3 structures in the DFT code, with a search for lower electronic states (78 atoms): 91 s on one H200.", "r²SCAN+rVV10 force constants by finite differences in the DFT code, 4 runs (72 to 78 atoms): 285 to 542 s each on 16 vCPUs (AMD EPYC).", "r²SCAN+rVV10 force constants by finite differences in the DFT code (6 atoms): 108 s on 8 vCPUs (AMD EPYC)."]}